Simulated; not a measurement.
{"formula": "Eu2Tc2O7", "space_group": "Fd-3m", "property": "plasma frequency and Fermi velocity", "method": {"name": "r²SCAN", "program": "The DFT code and BoltzTraP2 26.3.1", "known_error": "In our tests on 28 metals, its plasma frequencies missed the measured ones by 13% in the median and were mostly too high, most of all in the magnets Fe and FeSn, at 1.7 and 2.6 times the measured."}, "notes": ["BoltzTraP2 interpolated the bands from 580 irreducible k-points. The sums over the Fermi surface are at 300 K, without spin–orbit coupling, averaged over magnetic domains. The plasma frequency is Drude's, unscreened. All electrons are taken to have one mean free path λ, which isn't calculated. Correlations that make electrons heavier are left out.", "r²SCAN puts europium's filled 4f states too high, so the real crystal may be a semiconductor, with no Fermi surface.", "These are the figures of the magnetic order that is given, and can change much with that order.", "The remaining notes are on the crystal's structure and ground state.", "r²SCAN can make the volume of a compound of divalent Eu 5% too small. It also binds trivalent Eu too weakly, by about 0.6 eV for each Eu atom beyond its usual error, in our test against measurement.", "r²SCAN can give a metal moments that are too large, or that the real one lacks, and can choose the wrong order."], "caution": "The crystal's structure or ground state is in some doubt; see the notes after the results.", "structure": {"origin_choice": 2, "cell": {"a": 10.36}, "sites": [["Eu", "16c", 0, 0, 0], ["Tc", "16d", 0.5, 0.5, 0.5], ["O", "8a", 0.125, 0.125, 0.125], ["O", "48f", 0.4226, 0.125, 0.125]], "relaxed_in": "r²SCAN", "starting_structure": "a guess, made by putting other elements into another crystal's structure, and relaxing or resizing it with learned potentials"}, "values": {"plasma_frequency_eV": 0.6, "rms_fermi_velocity_1e5_m_per_s": 0.43, "resistivity_times_mean_free_path_1e-16_ohm_m2": 77.5, "spin_polarisation_of_current_percent": 100}, "ground_state": {"method": "r²SCAN", "program": "dft", "energy_above_hull_meV_per_atom": 0, "magnetic_order": "ferrimagnetic", "kind_of_order_is_decided_in_this_method": false}, "notes_on_the_results": {"notes": ["The mean plasma frequency is 0.60 eV for the majority spin and 0.00 eV for the minority spin, which add in squares. In these sums the two spins have 0.97 and 0.00 states per eV and atom. With one relaxation time, the current's spin polarisation is 100%, in favour of the majority spin.", "The remaining notes are on the crystal's structure and ground state.", "Its Eu has a moment of about 6 μB, which marks it as trivalent, or nearly so. The real trivalent ion has no moment in its ground state, since its orbital moment, which is left out here, cancels its spin. r²SCAN also puts its one empty majority-spin 4f level at or just above the Fermi level, which closes any real gap or makes it far too narrow.", "The magnetic order is undecided, since the lowest states are too close to rank with confidence.", "In its magnetic order, a distortion strains the crystal by up to 0.4% and shifts atoms by up to 0.01 Å, which is averaged out in the structure that is given.", "r²SCAN puts europium's filled 4f states too high, which often closes a gap, and then makes its magnetic order unreliable. In that functional the crystal's electrons nearly fill whole bands, so the real one may well be a semiconductor."]}, "run_times": {"this_property": ["r²SCAN single point with band energies, 11 runs (22 atoms, 7×7×7 k-mesh, spin-polarised): from 32 s (bands at 85 k-points) to 1.9 min (bands at 290 k-points) on 16 vCPUs (Intel Xeon), summing to 12 min.", "BoltzTraP2, band interpolation and Boltzmann transport, 4 runs (22 atoms, 11 bands): from 4 s (40 irreducible k-points) to 6 s (580 irreducible k-points) on 4 vCPUs (Intel Xeon), summing to 18 s.", "Together these used 3.3 vCPU-hours."]}}